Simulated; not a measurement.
{"material": "ZrO2 with Ce on 12.5% of the cation sites, as a (111) film at -2% biaxial strain", "series": ["ZrO2 with n Ce on cation sites, in a cell of 32 formula units, as a (111) film at -2% strain: the number n changes", "Fluorite oxides with 4 Ce on cation sites, in a cell of 32 formula units, as a (111) film at -2% strain: the host changes", "ZrO2 with 4 X on cation sites, in a cell of 32 formula units, as a (111) film at -2% strain: the element X changes", "ZrO2 with 4 Ce on cation sites, in a cell of 32 formula units, as a (111) film: the strain changes"], "method": "Plane-wave PAW DFT in our DFT code, with static nuclei, in a neutral periodic cell of 32 formula units, Zr28Ce4O64. Structures were searched with the learned potential PET-MAD, which also proposed the steps, and relaxed on r²SCAN+rVV10's forces at the k-point (¼, ¼, ¼). Values in r²SCAN, PBEsol and LDA are each relaxed again in that functional, on its own lattice, and HSE06's are single points on the r²SCAN+rVV10 structures. Energies, gaps and charges are taken on four k-points that include Γ, after a search for lower electronic states, which also tries spin in the main method, and in the others if the gap is narrow. A gap is between the last filled and the first empty level there, a defect's included. The smooth cutoff is centred at 570 eV, or 510 eV in HSE06. The film is a bulk cell with no surfaces, whose plane is held at this strain from the same composition's stress-free polar phase (positive is tensile). It can stretch and shear out of that plane. The polar phase's long axis is a, its polar and spacer layers alternate along b, and its polar axis is c. Space groups are those of the pure oxides. Each phase was tested for a plateau by relaxing its atoms further, towards 0.001 eV/Å, and then its cell if they moved, and any fall of over 0.5 meV per formula unit was kept. The cations are in one fixed quasi-random arrangement. Coordinations are Hoppe's effective ones, with their weighted bond lengths. The search for the tetragonal phase leans against forms in which Hf and Zr lose their eighth bond, and of two searches for a sevenfold phase, one that keeps it whole is preferred to one that half collapses. Each rival phase is clamped to the same plane, in the lowest of the orientations that fit it best. The polar phase has the film's named orientation, and is listed again in its own lowest one, which is the fair match for its rivals. Lattices are in the first one's axes. The orientations that are tried follow the pure phase's shape and symmetry, so with dopants or vacancies an untried one can lie lower. The other methods keep the main one's orientations, which needn't be their lowest, as the functionals differ in how far they favour a denser one. A phase that wasn't found may last in an orientation that fits less well. Two cells' levels are lined up by the mean electrostatic potential at their O atoms. There is no vibrational, surface or interface energy.", "known_errors": ["The checks against measurements give mean differences, for r²SCAN+rVV10 unless another method is named. Our marks were set beforehand. A value's is in brackets, and changes between compositions or stresses have to be within 50% of their size, with 80% going the right way.", "The polar phase's lattice constants, against measured ones of HfO2 with Ce, Y or Zr and of ZrO2: 0.6% off on 16 values (mark 1%). This met our marks.", "The HSE06 gap, against a film of Hf0.5Zr0.5O2: 6% too high on 1 value (mark 10%). This met our marks.", "The tetragonal phase's energy over the monoclinic's at 0 K, against the heats of that change in hot HfO2 and ZrO2: 28% too high on 2 values (mark 30%); the change is 98% off. This missed our marks.", "Whether the dopants with which one lab found a high remanent polarisation (Y, La, Sr, Ba, Nd, Sm and Er) favour polar over monoclinic HfO2, at 6.25%, more than those with a low one (Al, Ga, In, Mg, Co and Ni): 42 of 42 pairs go the right way. This met our marks. The order within either group wasn't tested.", "Which way HfO2's phases move with more Y, Sr, Ba, Mg or Ce, against experiment: 5 of 6 go the right way. This met our marks. The wrong one is Mg's.", "Other dopants weren't checked, nor the effects of vacancies or strain.", "VASP's r²SCAN+rVV10 differs by 6% on 23 energies (of 36 meV per formula unit on average).", "In undoped crystals, on 33 energies (of 47 meV per formula unit on average), the differences from the RPA are 6% for r²SCAN+rVV10, 33% for r²SCAN, 13% for PBEsol, 35% for LDA and 50% for HSE06.", "A doped cell's stress-free phases are searched twice, the second time harder. So a lower form may remain.", "Another quasi-random arrangement of the dopants changed 84 energies between phases by 24% on average, and 28 meV per formula unit at most."], "energy_over_the_polar_phase_meV_per_formula_unit": {"antipolar orthorhombic (Pbca)": {"r²SCAN+rVV10": -10.2, "r²SCAN": -6.3, "PBEsol": -6.6, "LDA": -7.6, "HSE06": -3.4, "methods_agree_on_the_sign": "yes"}, "tetragonal (P4₂/nmc)": {"r²SCAN+rVV10": -9.5, "r²SCAN": -4.3, "PBEsol": -12.3, "LDA": -33.2, "HSE06": -2.2, "methods_agree_on_the_sign": "yes"}, "best-oriented polar": {"r²SCAN+rVV10": -0.4, "r²SCAN": -0.4, "PBEsol": -0.4, "LDA": -0.4, "HSE06": -0.4, "methods_agree_on_the_sign": "too close to tell"}}, "lowest_of_these": {"r²SCAN+rVV10": "antipolar or tetragonal (within 2 meV)", "r²SCAN": "antipolar or tetragonal (within 2 meV)", "PBEsol": "tetragonal", "LDA": "tetragonal", "HSE06": "antipolar or tetragonal (within 2 meV)"}, "changes": {"from": "ZrO2 with Ce on 12.5% of the cation sites, as a (111) film at 0% biaxial strain", "the antipolar orthorhombic (Pbca) phase's energy over that of the polar phase in the film's named orientation, in meV per formula unit": {"r²SCAN+rVV10": -6.6, "r²SCAN": -6.7, "PBEsol": -5.5, "LDA": -5.0, "HSE06": -6.8, "methods_agree_on_the_sign": "yes"}, "the tetragonal (P4₂/nmc) phase's energy over that of the polar phase in the film's named orientation, in meV per formula unit": {"r²SCAN+rVV10": -18.4, "r²SCAN": -18.6, "PBEsol": -18.5, "LDA": -21.4, "HSE06": -18.5, "methods_agree_on_the_sign": "yes"}, "the best-oriented polar phase's energy over that of the polar phase in the film's named orientation, in meV per formula unit": {"r²SCAN+rVV10": -0.4, "r²SCAN": -0.4, "PBEsol": -0.4, "LDA": -0.4, "HSE06": -0.4, "methods_agree_on_the_sign": "too close to tell"}, "the polar phase's gap, in eV": {"r²SCAN+rVV10": 0.08, "r²SCAN": 0.08, "PBEsol": 0.08, "LDA": 0.08, "HSE06": 0.11, "methods_agree_on_the_sign": "yes"}, "the polar phase's last filled and first empty levels, in eV": {"HSE06": [0.01, 0.12]}}, "phases": {"polar orthorhombic (Pca2₁)": {"search": "PET-MAD relaxed 17 starts, of which 17 kept this phase, and r²SCAN+rVV10 refined 1.", "r²SCAN+rVV10": {"a_b_c_A": [5.255, 5.083, 5.122], "angles_deg": [88.3, 88.5, 88.6], "volume_per_cation_site_A3": 34.16, "by_element": {"Ce": {"coordination": 6.8, "bond_A": 2.263, "bader_charge_e": 2.41}, "Zr": {"coordination": 6.7, "bond_A": 2.137, "bader_charge_e": 2.69}, "O": {"coordination": 3.4, "bond_A": 2.147, "bader_charge_e": -1.33}}, "mean_anion_shifts_from_fluorite_A": {"tetragonal_along_a": 0.335, "polar_along_c": 0.269, "antipolar_along_c": 0.263}, "mean_stress_in_the_plane_GPa": -7.2, "rms_shift_from_the_pure_phase_A": 0.1}, "r²SCAN": {"a_b_c_A": [5.271, 5.095, 5.137], "angles_deg": [88.2, 88.5, 88.6]}, "PBEsol": {"a_b_c_A": [5.238, 5.074, 5.112], "angles_deg": [88.2, 88.5, 88.6]}, "LDA": {"a_b_c_A": [5.19, 5.041, 5.078], "angles_deg": [88.2, 88.5, 88.6]}, "gap_eV": {"r²SCAN+rVV10": 2.38, "r²SCAN": 2.34, "PBEsol": 2.1, "LDA": 2.16, "HSE06": 3.97}}, "monoclinic (P2₁/c)": {"search": "PET-MAD relaxed 2 starts, of which 0 kept this phase, and r²SCAN+rVV10 refined 1.", "not_found": "In r²SCAN+rVV10 it relaxed to a structure nearer to the tetragonal phase. It ended 0.09 Å rms from the pure tetragonal phase, with 0 atoms over 0.7 Å from its sites, and 6% of the way to the monoclinic phase. That end lies at -6.2 meV per formula unit from the polar phase."}, "antipolar orthorhombic (Pbca)": {"search": "PET-MAD relaxed 21 starts, of which 21 kept this phase, and r²SCAN+rVV10 refined 2.", "r²SCAN+rVV10": {"a_b_c_A": [5.255, 5.064, 5.11], "angles_deg": [88.6, 88.6, 88.8], "volume_per_cation_site_A3": 33.97, "by_element": {"Ce": {"coordination": 6.8, "bond_A": 2.258, "bader_charge_e": 2.41}, "Zr": {"coordination": 6.8, "bond_A": 2.142, "bader_charge_e": 2.69}, "O": {"coordination": 3.4, "bond_A": 2.151, "bader_charge_e": -1.33}}, "mean_stress_in_the_plane_GPa": -6.6}, "r²SCAN": {"a_b_c_A": [5.267, 5.077, 5.125], "angles_deg": [88.6, 88.6, 88.8]}, "PBEsol": {"a_b_c_A": [5.239, 5.055, 5.1], "angles_deg": [88.5, 88.6, 88.8]}, "LDA": {"a_b_c_A": [5.197, 5.022, 5.062], "angles_deg": [88.6, 88.5, 88.7]}, "gap_eV": {"r²SCAN+rVV10": 2.48, "r²SCAN": 2.44, "PBEsol": 2.2, "LDA": 2.26, "HSE06": 4.07}, "last_filled_and_first_empty_levels'_shifts_from_the_polar_phase_eV": {"HSE06": [-0.12, -0.02]}}, "tetragonal (P4₂/nmc)": {"search": "PET-MAD relaxed 19 starts, of which 17 kept this phase, and r²SCAN+rVV10 refined 3.", "r²SCAN+rVV10": {"a_b_c_A": [5.235, 5.107, 5.113], "angles_deg": [88.1, 88.8, 88.6], "volume_per_cation_site_A3": 34.14, "by_element": {"Ce": {"coordination": 7.5, "bond_A": 2.29, "bader_charge_e": 2.41}, "Zr": {"coordination": 6.7, "bond_A": 2.155, "bader_charge_e": 2.69}, "O": {"coordination": 3.4, "bond_A": 2.169, "bader_charge_e": -1.33}}, "mean_stress_in_the_plane_GPa": -3.0, "rms_shift_from_the_pure_phase_A": 0.09, "share_of_Hf_and_Zr_with_eight_bonds_of_those_that_vacancies_allow": 1}, "r²SCAN": {"a_b_c_A": [5.277, 5.125, 5.13], "angles_deg": [88.0, 88.5, 88.2]}, "PBEsol": {"a_b_c_A": [5.206, 5.093, 5.1], "angles_deg": [88.1, 88.9, 88.7]}, "LDA": {"a_b_c_A": [5.13, 5.052, 5.061], "angles_deg": [88.2, 89.3, 89.1]}, "gap_eV": {"r²SCAN+rVV10": 2.66, "r²SCAN": 2.59, "PBEsol": 2.36, "LDA": 2.45, "HSE06": 4.18}, "last_filled_and_first_empty_levels'_shifts_from_the_polar_phase_eV": {"HSE06": [-0.19, 0.03]}}, "best-oriented polar": {"search": "PET-MAD relaxed 21 starts, of which 21 kept this phase, and r²SCAN+rVV10 refined 2.", "r²SCAN+rVV10": {"a_b_c_A": [5.255, 5.115, 5.091], "angles_deg": [88.2, 88.8, 88.3], "volume_per_cation_site_A3": 34.18, "by_element": {"Ce": {"coordination": 6.8, "bond_A": 2.263, "bader_charge_e": 2.41}, "Zr": {"coordination": 6.7, "bond_A": 2.137, "bader_charge_e": 2.69}, "O": {"coordination": 3.4, "bond_A": 2.147, "bader_charge_e": -1.33}}, "mean_stress_in_the_plane_GPa": -7.1}, "r²SCAN": {"a_b_c_A": [5.272, 5.13, 5.103], "angles_deg": [88.2, 88.8, 88.2]}, "PBEsol": {"a_b_c_A": [5.238, 5.106, 5.081], "angles_deg": [88.2, 88.8, 88.2]}, "LDA": {"a_b_c_A": [5.191, 5.073, 5.048], "angles_deg": [88.2, 88.8, 88.3]}, "gap_eV": {"r²SCAN+rVV10": 2.38, "r²SCAN": 2.34, "PBEsol": 2.1, "LDA": 2.16, "HSE06": 3.97}, "last_filled_and_first_empty_levels'_shifts_from_the_polar_phase_eV": {"HSE06": [0.0, 0.0]}}, "non-polar orthorhombic (Pbcn)": {"not_found": "It wasn't found without stress, so it wasn't tried as a film."}}, "r²SCAN+rVV10_structure_of_the_polar_phase": {"cell_A": [[10.507, 0.144, 0.166], [0.106, 10.165, 0.166], [0.106, 0.144, 10.242]], "fractional_positions": {"Ce": "0.0089 0.9984 0.0065; 0.2430 0.5015 0.2570; 0.5076 0.5002 0.5083; 0.4903 0.7533 0.7563", "Zr": "0.0129 0.0071 0.4989; 0.9840 0.2443 0.2490; 0.9842 0.2442 0.7489; 0.0150 0.5078 0.9979; 0.0108 0.5076 0.5045; 0.9838 0.7382 0.2510; 0.9834 0.7422 0.7448; 0.2368 0.0098 0.2521; 0.2317 0.0143 0.7478; 0.2645 0.2374 0.9934; 0.2647 0.2372 0.4980; 0.2336 0.5118 0.7504; 0.2656 0.7393 0.0052; 0.2639 0.7481 0.5026; 0.5185 0.0093 0.0001; 0.5153 0.0117 0.4947; 0.4835 0.2379 0.2401; 0.4848 0.2390 0.7490; 0.5128 0.5013 0.0006; 0.4874 0.7457 0.2494; 0.7361 0.0108 0.2502; 0.7372 0.0148 0.7467; 0.7661 0.2453 0.0011; 0.7694 0.2419 0.4969; 0.7345 0.5118 0.2495; 0.7399 0.5079 0.7526; 0.7648 0.7373 0.9982; 0.7652 0.7427 0.4984", "O": "0.1352 0.1454 0.1273; 0.1159 0.1479 0.3759; 0.1303 0.1479 0.6241; 0.1202 0.1501 0.8716; 0.0661 0.4075 0.1745; 0.1738 0.4069 0.4435; 0.0686 0.4136 0.6866; 0.1832 0.4091 0.9277; 0.1268 0.6502 0.1232; 0.1123 0.6469 0.3812; 0.1312 0.6470 0.6255; 0.1150 0.6444 0.8741; 0.0724 0.9092 0.1977; 0.1843 0.9171 0.4355; 0.0649 0.9137 0.6809; 0.1862 0.9047 0.9232; 0.3836 0.1019 0.1222; 0.3672 0.1071 0.3716; 0.3825 0.1122 0.6216; 0.3677 0.1036 0.8708; 0.3231 0.3358 0.1586; 0.4134 0.3471 0.4000; 0.3287 0.3519 0.6630; 0.4332 0.3384 0.9233; 0.3920 0.6131 0.1253; 0.3663 0.6228 0.3784; 0.3735 0.6143 0.6311; 0.3630 0.6039 0.8821; 0.3153 0.8401 0.1855; 0.4363 0.8473 0.4309; 0.3147 0.8525 0.6729; 0.4312 0.8437 0.9463; 0.6332 0.1429 0.1215; 0.6156 0.1482 0.3715; 0.6342 0.1547 0.6221; 0.6166 0.1443 0.8742; 0.5681 0.4090 0.1777; 0.6816 0.4050 0.4229; 0.5747 0.4091 0.6968; 0.6840 0.4091 0.9319; 0.6345 0.6455 0.1274; 0.6213 0.6522 0.3743; 0.6412 0.6412 0.6267; 0.6207 0.6378 0.8831; 0.5730 0.9122 0.1801; 0.6846 0.9130 0.4266; 0.5706 0.9284 0.6740; 0.6785 0.9031 0.9187; 0.8790 0.1159 0.1319; 0.8666 0.1066 0.3762; 0.8845 0.1098 0.6252; 0.8605 0.1139 0.8724; 0.8173 0.3459 0.1765; 0.9327 0.3444 0.4246; 0.8229 0.3472 0.6697; 0.9335 0.3426 0.9269; 0.8827 0.6081 0.1260; 0.8653 0.6070 0.3756; 0.8844 0.6108 0.6266; 0.8669 0.6033 0.8754; 0.8268 0.8517 0.1650; 0.9328 0.8421 0.4283; 0.8151 0.8450 0.6739; 0.9272 0.8331 0.9183"}}, "run_times": ["one phase's search with PET-MAD, and its r²SCAN+rVV10 relaxations in our DFT code, 5 runs (96 atoms): 202 to 486 s each on 4 vCPUs (AMD EPYC).", "one phase's search with PET-MAD, and its r²SCAN+rVV10 relaxations in our DFT code, 5 runs (96 atoms): 150 to 387 s each on 8 vCPUs (AMD EPYC).", "tighter r²SCAN+rVV10 relaxations of the phases in our DFT code, 5 runs (96 atoms): 51 to 98 s each on 8 vCPUs (AMD EPYC, AMD EPYC 9755).", "one phase's r²SCAN+rVV10 relaxations in our DFT code as a clamped film, with starts and steps from PET-MAD, 5 runs (96 atoms): 192 to 442 s each on 8 vCPUs (AMD EPYC, AMD EPYC 9755, Intel Xeon).", "r²SCAN+rVV10 single points in our DFT code, with a search for lower electronic states and Bader charges (96 atoms): 1,571 s on 8 vCPUs (AMD EPYC 9755).", "the phases, bands and saddle relaxed again in r²SCAN, in our DFT code, with steps from PET-MAD (96 atoms): 2,335 s on 8 vCPUs (AMD EPYC 9755).", "tighter r²SCAN relaxations of the phases in our DFT code (96 atoms): 267 s on 8 vCPUs (AMD EPYC 9755).", "r²SCAN single points in our DFT code, with a search for lower electronic states (96 atoms): 682 s on 8 vCPUs (AMD EPYC 9755).", "the phases, bands and saddle relaxed again in PBEsol, in our DFT code, with steps from PET-MAD (96 atoms): 1,685 s on 8 vCPUs (AMD EPYC 9755).", "tighter PBEsol relaxations of the phases in our DFT code (96 atoms): 204 s on 8 vCPUs (AMD EPYC 9755).", "PBEsol single points in our DFT code, with a search for lower electronic states (96 atoms): 539 s on 8 vCPUs (AMD EPYC 9755).", "the phases, bands and saddle relaxed again in LDA, in our DFT code, with steps from PET-MAD (96 atoms): 1,277 s on 8 vCPUs (AMD EPYC 9755).", "tighter LDA relaxations of the phases in our DFT code (96 atoms): 168 s on 8 vCPUs (AMD EPYC 9755).", "LDA single points in our DFT code, with a search for lower electronic states (96 atoms): 397 s on 8 vCPUs (AMD EPYC 9755).", "HSE06 single points in our DFT code, with a search for lower electronic states (96 atoms): 81 s on one H100."]}